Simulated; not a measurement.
{"formula": "Sr2Au2BiAs", "space_group": "P-6m2", "property": "relaxed structure and formation energy", "method": {"name": "r²SCAN+rVV10", "program": "our DFT code"}, "notes": ["A learned potential took the relaxation's first steps, and DFT finished it. No distortion of lower symmetry was looked for, except any that an order of spins or orbitals brings, so the crystal may be unstable against one.", "The hull is built from a list of measured and predicted phases of these elements, in the same method. Most of those were relaxed by a learned potential and then loosely by DFT, which in a few left the potential's cell as it was.", "In our tests the cohesive energies of 22 transition metals missed by 0.4 eV per atom on average, and a compound carries its elements' errors in proportion.", "A label such as Au1 counts that element's sites, in the structure's order.", "Our list of phases has no other structure of this formula, so none was compared."], "caution": "Some of these results are doubtful; see the notes after them.", "structure": {"cell": {"a": 4.672, "c": 8.553}, "sites": [["Sr", "2g", 0, 0, 0.2364], ["Au", "1c", "1/3", "2/3", 0], ["Au", "1f", "2/3", "1/3", 0.5], ["Bi", "1d", "1/3", "2/3", 0.5], ["As", "1e", "2/3", "1/3", 0]], "relaxed_in": "r²SCAN+rVV10", "before_relaxation": {"source": "a calculated one from the Open Quantum Materials Database", "space_group": "P-6m2", "cell": {"a": 4.733, "c": 8.626}, "sites": [["Sr", "2g", 0, 0, 0.2352], ["Au", "1c", "1/3", "2/3", 0], ["Au", "1f", "2/3", "1/3", 0.5], ["Bi", "1d", "1/3", "2/3", 0.5], ["As", "1e", "2/3", "1/3", 0]]}}, "values": {"formation_energy_eV_per_atom": -0.9, "energy_above_hull_meV_per_atom": 42, "cohesive_energy_eV_per_atom": 3.75, "band_gap_eV": 0.0, "states_at_fermi_level_per_eV_per_atom": 0.05, "unenhanced_sommerfeld_coefficient_mJ_per_K2_per_mol_of_atoms": 0.12, "density_g_per_cm3": 8.76, "volume_Å3_per_atom": 26.94, "magnetic_order": "none", "formation_energy_with_spin_orbit_eV_per_atom": -0.888, "band_gap_with_spin_orbit_eV": 0.0, "states_at_fermi_level_with_spin_orbit_per_eV_per_atom": 0.08, "dimensions_of_bonding": 3, "is_polar": false, "nearest_neighbours_Å": {"Au–As": 2.7, "Au–Bi": 2.7, "Sr–Au": 3.37}, "neighbours": {"Sr": "6 Au (3 at 3.37 and 3 at 3.52 Å), 3 As at 3.37 Å and 3 Bi at 3.52 Å", "Au1": "3 As at 2.70 Å and 6 Sr at 3.37 Å [AuAs₃ trigonal plane]", "Au2": "3 Bi at 2.70 Å and 6 Sr at 3.52 Å", "Bi": "3 Au at 2.70 Å and 6 Sr at 3.52 Å", "As": "3 Au at 2.70 Å and 6 Sr at 3.37 Å"}, "lowest_mixture_of_other_formulas": [{"formula": "SrAuAs", "space_group": "P6_3/mmc", "share_of_atoms": 0.5, "formation_energy_eV_per_atom": -1.053, "structure_is_from": "the Materials Project"}, {"formula": "SrAuBi", "space_group": "P6_3/mmc", "share_of_atoms": 0.5, "formation_energy_eV_per_atom": -0.83}], "energy_above_that_mixture_meV_per_atom": 42}, "notes_on_the_results": {"notes": ["The values with spin–orbit coupling rest on a further run, with no atom moved. All the others leave it out. In our tests on six compounds, our DFT code and VASP differed by 0.01 eV per atom on average in the coupling's effect on the formation energy. The coupling's change in the states at the Fermi level is only rough, above all near a band's edge, since its tetrahedra aren't corrected for the bands' curvature. The states vary steeply with energy near the Fermi level, so their average can be far from the density at that level itself.", "The states at the Fermi level are averaged over about 0.1 eV. Its bands overlap so little that this average may be what gives it most of them, so they and the Sommerfeld coefficient are only rough.", "Through its 3 As, Sr shares a face with 1 Sr, edges with 3 Au, and corners with 12 Sr (Sr–As–Sr 88 to 133°) and 3 Au. Through its 3 As, Au1 shares edges with 6 Sr, and corners with 6 Sr and 6 Au (Au–As–Au 120°). That count leaves out Bi.", "The formation energy is relative to fcc Sr (ferromagnetic in r²SCAN+rVV10, unlike the real metal; the moments lower that metal by about 8 meV per Sr atom), fcc Au, rhombohedral Bi and grey As.", "No moments survive from a start with parallel spins.", "Any gap is under 0.05 eV, as the valence and conduction bands touch or nearly do. They are at most 0.01 eV apart.", "With spin–orbit coupling it has no gap, as the valence and conduction bands overlap by at least 0.16 eV.", "Its bands, in r²SCAN+rVV10, touch or overlap only slightly, and that functional can close a real gap."], "on_the_method": {"known_error": "On compounds with a large volume per atom in our tests, it missed measured formation enthalpies by 0.06 eV per atom and volumes by 1.7% on average. Its competing phases and elements may have used any of our builds. Put on one zero, their energies agreed within 0.13 meV per atom in nine of ten, but about one magnetic run in fifty ended in another state."}}, "run_times": {"relaxation_and_ground_state": ["The learned potential PET-MAD, first guess at the structure, which DFT may not use (6 atoms): 11 s on 4 vCPUs (AMD EPYC).", "Our DFT code, r²SCAN+rVV10 single point, 3 runs (6 atoms): from 11 s (75 k-points, spin-polarised) to 13 s (384 k-points) on 4 vCPUs (AMD EPYC), summing to 35 s.", "Our DFT code, r²SCAN+rVV10 relaxation (6 atoms, 144 k-points, 5 steps): 18 s on 4 vCPUs (AMD EPYC).", "Our DFT code, r²SCAN+rVV10 single point with band energies, 4 runs (6 atoms, 196 k-points): from 12 s (bands at 26 k-points) to 20 s (bands at 91 k-points) on 4 vCPUs (AMD EPYC), summing to 63 s.", "Our DFT code, r²SCAN+rVV10 single point with band energies (6 atoms, 196 k-points, bands at 375 k-points): 13 s on 16 vCPUs (AMD EPYC).", "Our DFT code, r²SCAN+rVV10 single point with density of states (6 atoms, 144 k-points, 1,152-point k-mesh for the density of states): 21 s on 4 vCPUs (AMD EPYC).", "Our DFT code, r²SCAN+rVV10+SOC single point with density of states (6 atoms, 144 k-points, 1,152-point k-mesh for the density of states): 43 s on 16 vCPUs (AMD EPYC).", "Our DFT code, r²SCAN+rVV10+SOC single point with band energies (6 atoms, 144 k-points, bands at 11 k-points): 8 s on 16 vCPUs (AMD EPYC).", "Together these used 27 vCPU-minutes."]}}